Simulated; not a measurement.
{"material": "amorphous SiO₂/largely crystalline HfO₂ with an oxide layer of 50% Nd and 50% U, at 3.6×10¹⁴ cations/cm²", "family": "thinner and thicker dipole layers between amorphous silica and largely crystalline hafnia", "design": {"dopant": "U", "codopant": "Nd", "share": 50, "cations": 4}, "added_cations_1e14_per_cm2": {"Nd": 1.81, "U": 1.81}, "method": "Learned potentials made this structure. NEP89 quenched the two films, and PET-MAD relaxed them, and then, with every mass set to 25 u, melted the middle of the stack at 5000 K, held it at 3200 K for 4.5 ps, cooled it to 1400 K in 9 ps and then to 100 K, and relaxed it. r²SCAN in our DFT code at 500 eV (PAW, Γ point, dipole correction) then relaxed it for up to 12 steps, towards 0.12 eV/Å. Atoms tagged 0 stayed where the potentials put them, and those tagged 2 moved as one body. The undoped stacks' and crystalline oxides' values were calculated beforehand in our DFT code, with the same PAW files. A threshold shift is the vacuum step of a blank, which is the same stack with a layer of HfO₂, less this stack's. The learned potential is poor for open 4f shells, so it melted La in place of Nd, and only the DFT relaxation tells the two apart. There Nd is trivalent, with its 4f electrons held in the core, so their levels are left out of the gap. The blank's layer has as many cations as this one. What HSE06 adds to the blank is taken from a blank with eight. No cell was tested for whether bonds still join the silica to the hafnia.", "check_against_measurements": "At this dose the method failed its check. With La, Al and Y, mean shifts from the blank were 0.165 V off, where predicting no shift gives 0.166, though the three came out in the measured order. From the stack with no layer, which wasn't the check's zero, they were 0.05 V off. The measured values were interpolated or scaled from other doses, and the other elements and quantities are unchecked at this one. No measured shift was compared for Nd. No measured shift was compared for U.", "limits": "There is no silicon channel, gate metal or fixed charge, and the layer was put at the interface by hand. The potentials have no explicit long-range electrostatics. PET-MAD's energies favour large dipoles more than r²SCAN's do, so it probably exaggerates differences between layers. The slab's free faces can set its gap. The melt's height is fixed by an assumed volume for each oxide, which the added thickness mostly repeats.", "note": "This is one small glass. Its step scatters from glass to glass by 0.6 to 1.2 V, depending on the layer, so only the mean of many is a prediction. A state's shares are as our DFT code divides it among the atoms, and another division would give other shares.", "caution": "Some of these results are doubtful; see the notes after them.", "zero_of_the_shifts": "The blank only adds HfO₂ to HfO₂, which should shift nothing, yet its vacuum step lies 0.21 ± 0.05 V from that of the stack with no layer, for an unknown cause. So the zero of these shifts is unsure by about that much, and those from the blank were mostly more negative than the measured ones.", "threshold_shift_of_all_cells_V": {"mean": -0.228, "standard_error": 0.063, "cells": 125, "mean_from_the_stack_with_no_layer": -0.016}, "r2SCAN": {"vacuum_step_hafnia_less_silica_eV": -2.302, "slab_gap_eV": 1.327, "highest_filled_state_shares": {"O": 0.95, "Si": 0.03, "Hf": 0.0, "U": 0.0, "Nd": 0.01}, "lowest_empty_state_shares": {"O": 0.09, "Si": 0.0, "Hf": 0.0, "U": 0.91, "Nd": 0.0}, "threshold_shift_V": 0.631, "largest_force_left_eV_per_angstrom": 0.084, "dopants": {"Nd": {"effective_coordination_number": 3.89, "oxygen_bond_angstrom": 2.323, "share_of_its_oxygens_on_Si": 0.6, "share_of_its_oxygens_on_Hf": 0.4}, "U": {"effective_coordination_number": 3.51, "oxygen_bond_angstrom": 1.934, "share_of_its_oxygens_on_Si": 0.22, "share_of_its_oxygens_on_Hf": 0.67}}, "Si_O_Si_bridges": 41, "oxygens_on_one_Si": 14, "O_O_bonds": 0}, "structure_from_the_learned_potentials": {"cell_angstrom": [10.5, 10.5, 28.0], "elements": "O Si O O O O O O O O O O O Si Si Si O O Si Si O O O O Si Si O Si Si O Si O Si O O O O Si O Si Si O O O Si O O O O O Si O O O O O O O Si O Si O Si O O Si Si Si Si O O O Hf O O Hf Hf O O O O O O O O O O O O Hf O O O Hf O Hf O O O O O O Hf O Hf O O Hf Hf Hf O O Hf O O O Hf Hf O O O O Hf O Hf Hf O Hf O Hf O Hf O O Hf Hf O O O Hf O O O Hf O O O O O O O U Nd O Nd O U", "tags": "0110011100010000110011011111000110010011100000101001011000011110001100111112112222211121222111121121222111221121222211221121212211222112221112121111111111111", "positions_angstrom": [[9.02, 7.674, 5.921], [8.857, 8.855, 11.756], [3.403, 7.386, 10.42], [6.569, 7.898, 8.531], [5.704, 0.952, 7.573], [1.747, 8.826, 12.622], [4.509, 6.375, 12.557], [2.593, 1.725, 9.594], [7.184, 9.766, 5.983], [5.627, 4.313, 5.355], [6.888, 3.154, 7.24], [1.169, 3.147, 11.337], [9.786, 10.264, 5.881], [10.114, 6.482, 6.259], [3.222, 9.884, 6.201], [6.782, 3.162, 5.612], [10.14, 9.751, 11.366], [1.468, 2.503, 14.911], [4.653, 4.762, 6.621], [9.652, 3.538, 5.896], [5.696, 6.172, 10.252], [0.827, 7.616, 10.428], [3.261, 10.345, 7.753], [5.79, 2.637, 9.649], [4.781, 7.14, 11.183], [2.058, 6.802, 9.77], [1.92, 9.837, 9.996], [2.091, 3.97, 15.363], [9.175, 4.836, 8.518], [6.327, 1.685, 5.121], [5.993, 0.391, 6.049], [6.975, 10.137, 9.832], [1.12, 9.05, 11.158], [0.166, 2.249, 5.754], [3.303, 5.57, 6.196], [7.49, 2.551, 15.253], [5.41, 5.811, 7.587], [2.508, 6.942, 6.613], [5.419, 0.789, 11.571], [5.393, 2.419, 11.22], [7.697, 8.848, 9.17], [2.224, 7.022, 8.206], [3.272, 8.268, 6.121], [9.987, 6.098, 7.851], [8.67, 9.215, 6.412], [1.891, 0.118, 5.58], [8.37, 8.055, 10.434], [4.352, 3.371, 7.457], [6.233, 3.087, 12.398], [10.084, 5.055, 5.449], [0.534, 0.724, 6.283], [9.81, 4.414, 9.93], [1.067, 7.062, 5.902], [3.863, 2.928, 11.473], [7.728, 7.82, 15.589], [8.748, 9.251, 8.033], [8.274, 3.358, 5.04], [9.363, 3.619, 7.479], [5.638, 2.512, 8.046], [1.817, 5.243, 10.058], [6.294, 9.976, 11.305], [5.969, 5.452, 15.278], [0.594, 4.584, 10.905], [4.597, 10.316, 5.481], [0.81, 0.624, 7.913], [6.348, 6.304, 8.786], [2.445, 2.178, 11.169], [5.324, 9.68, 15.391], [2.168, 0.381, 8.803], [7.698, 5.417, 8.782], [7.612, 9.804, 12.317], [0.222, 5.494, 12.182], [10.331, 6.326, 13.897], [9.372, 6.566, 17.653], [6.942, 5.877, 18.164], [1.998, 0.833, 22.528], [2.038, 0.046, 18.918], [1.952, 9.305, 17.318], [3.747, 7.231, 22.959], [3.747, 10.038, 22.9], [7.246, 10.04, 22.908], [7.249, 1.982, 22.958], [3.748, 4.789, 22.905], [7.246, 9.055, 19.356], [5.034, 9.202, 16.994], [2.217, 3.949, 16.975], [8.987, 4.836, 20.952], [4.341, 0.397, 14.936], [8.996, 7.557, 21.144], [8.996, 0.835, 22.53], [5.496, 10.084, 20.946], [6.853, 10.3, 15.319], [2.28, 1.028, 12.271], [7.44, 2.538, 17.293], [0.248, 0.915, 18.927], [1.998, 6.083, 22.532], [0.014, 7.967, 15.304], [9.576, 1.931, 16.619], [8.986, 10.084, 20.946], [0.228, 4.173, 19.198], [7.245, 4.791, 22.913], [5.496, 4.835, 20.951], [5.498, 0.834, 22.532], [0.926, 5.024, 14.96], [5.452, 4.598, 18.748], [3.817, 8.823, 19.315], [3.747, 1.979, 22.958], [0.248, 3.42, 21.432], [7.649, 5.887, 16.2], [0.239, 7.983, 17.39], [1.995, 4.831, 20.95], [5.649, 3.314, 17.188], [3.749, 8.669, 21.429], [1.998, 2.305, 21.14], [5.498, 7.556, 21.146], [1.995, 10.08, 20.945], [3.419, 7.741, 17.56], [8.914, 5.036, 18.856], [0.245, 10.039, 22.898], [0.248, 7.231, 22.958], [3.842, 0.844, 18.741], [8.625, 4.19, 17.026], [0.248, 8.668, 21.428], [3.502, 4.407, 14.668], [7.247, 3.425, 21.435], [9.036, 10.302, 18.888], [7.249, 7.233, 22.96], [3.748, 3.42, 21.432], [0.074, 8.831, 19.284], [5.488, 10.143, 18.827], [0.249, 1.98, 22.957], [8.996, 6.086, 22.535], [5.5, 2.307, 21.146], [7.366, 3.571, 19.271], [4.444, 6.45, 14.493], [5.498, 6.084, 22.536], [8.998, 2.308, 21.144], [0.246, 4.79, 22.903], [8.825, 5.371, 14.64], [2.143, 4.811, 18.713], [3.703, 3.673, 19.377], [1.997, 7.554, 21.142], [7.225, 0.837, 18.319], [7.247, 8.674, 21.432], [9.564, 3.059, 13.224], [9.842, 0.282, 14.43], [1.666, 6.735, 18.142], [9.32, 9.516, 17.062], [4.08, 5.976, 18.264], [3.09, 7.226, 15.695], [5.454, 8.608, 11.402], [9.672, 2.75, 14.95], [5.327, 2.823, 14.422], [9.165, 7.937, 13.056], [2.061, 10.485, 14.135], [5.206, 8.345, 14.504], [8.704, 9.327, 14.961]]}, "structure_after_r2SCAN": {"cell_angstrom": [10.5, 10.5, 28.0], "elements": "O Si O O O O O O O O O O O Si Si Si O O Si Si O O O O Si Si O Si Si O Si O Si O O O O Si O Si Si O O O Si O O O O O Si O O O O O O O Si O Si O Si O O Si Si Si Si O O O Hf O O Hf Hf O O O O O O O O O O O O Hf O O O Hf O Hf O O O O O O Hf O Hf O O Hf Hf Hf O O Hf O O O Hf Hf O O O O Hf O Hf Hf O Hf O Hf O Hf O O Hf Hf O O O Hf O O O Hf O O O O O O O U Nd O Nd O U", "tags": "0110011100010000110011011111000110010011100000101001011000011110001100111112112222211121222111121121222111221121222211221121212211222112221112121111111111111", "positions_angstrom": [[9.02, 7.674, 5.921], [8.87, 8.825, 11.737], [3.404, 7.444, 10.397], [6.569, 7.898, 8.531], [5.704, 0.952, 7.573], [1.748, 8.845, 12.64], [4.457, 6.375, 12.517], [2.634, 1.717, 9.585], [7.184, 9.766, 5.983], [5.627, 4.313, 5.355], [6.888, 3.154, 7.24], [1.201, 3.129, 11.309], [9.786, 10.264, 5.881], [10.114, 6.482, 6.259], [3.222, 9.884, 6.201], [6.782, 3.162, 5.612], [10.14, 9.742, 11.382], [1.498, 2.395, 14.917], [4.653, 4.762, 6.621], [9.652, 3.538, 5.896], [5.694, 6.189, 10.255], [0.836, 7.616, 10.445], [3.261, 10.345, 7.753], [5.816, 2.639, 9.648], [4.773, 7.166, 11.162], [2.068, 6.816, 9.767], [1.908, 9.85, 10.006], [2.111, 3.886, 15.312], [9.175, 4.836, 8.518], [6.327, 1.685, 5.121], [5.993, 0.391, 6.049], [6.99, 10.13, 9.846], [1.126, 9.054, 11.169], [0.166, 2.249, 5.754], [3.303, 5.57, 6.196], [7.498, 2.525, 15.205], [5.41, 5.811, 7.587], [2.508, 6.942, 6.613], [5.478, 0.813, 11.603], [5.433, 2.44, 11.216], [7.698, 8.843, 9.163], [2.224, 7.022, 8.206], [3.272, 8.268, 6.121], [9.987, 6.098, 7.851], [8.67, 9.215, 6.412], [1.891, 0.118, 5.58], [8.377, 8.038, 10.419], [4.352, 3.371, 7.457], [6.257, 3.134, 12.393], [10.084, 5.055, 5.449], [0.534, 0.724, 6.283], [9.831, 4.41, 9.922], [1.067, 7.062, 5.902], [3.9, 2.938, 11.465], [7.736, 7.783, 15.509], [8.748, 9.251, 8.033], [8.274, 3.358, 5.04], [9.363, 3.619, 7.479], [5.638, 2.512, 8.046], [1.855, 5.253, 10.065], [6.313, 9.978, 11.317], [5.99, 5.396, 15.204], [0.628, 4.561, 10.872], [4.597, 10.316, 5.481], [0.81, 0.624, 7.913], [6.348, 6.304, 8.786], [2.492, 2.18, 11.151], [5.35, 9.647, 15.328], [2.168, 0.381, 8.803], [7.698, 5.417, 8.782], [7.633, 9.766, 12.332], [0.253, 5.447, 12.167], [10.347, 6.256, 13.86], [9.395, 6.533, 17.583], [6.962, 5.844, 18.078], [2.014, 0.836, 22.463], [2.092, 0.002, 18.841], [1.969, 9.274, 17.223], [3.763, 7.235, 22.895], [3.763, 10.042, 22.836], [7.262, 10.044, 22.843], [7.265, 1.985, 22.894], [3.763, 4.793, 22.841], [7.267, 9.036, 19.296], [5.047, 9.188, 16.929], [2.237, 3.93, 16.924], [9.003, 4.839, 20.887], [4.379, 0.383, 14.881], [9.012, 7.56, 21.08], [9.012, 0.838, 22.466], [5.512, 10.087, 20.882], [6.894, 10.245, 15.274], [2.349, 1.044, 12.264], [7.438, 2.516, 17.254], [0.296, 0.87, 18.863], [2.014, 6.087, 22.468], [0.01, 7.924, 15.261], [9.528, 1.864, 16.61], [9.002, 10.088, 20.882], [0.246, 4.149, 19.143], [7.261, 4.795, 22.849], [5.512, 4.839, 20.886], [5.514, 0.838, 22.467], [0.906, 4.895, 14.907], [5.459, 4.581, 18.678], [3.807, 8.821, 19.249], [3.763, 1.983, 22.893], [0.264, 3.424, 21.368], [7.659, 5.841, 16.127], [0.258, 7.951, 17.347], [2.011, 4.835, 20.885], [5.655, 3.295, 17.122], [3.765, 8.673, 21.365], [2.014, 2.308, 21.076], [5.513, 7.56, 21.082], [2.011, 10.084, 20.88], [3.438, 7.718, 17.487], [8.942, 5.01, 18.784], [0.261, 10.042, 22.833], [0.264, 7.235, 22.893], [3.877, 0.826, 18.661], [8.65, 4.15, 16.966], [0.264, 8.672, 21.364], [3.524, 4.309, 14.616], [7.263, 3.428, 21.37], [9.072, 10.299, 18.817], [7.265, 7.236, 22.896], [3.764, 3.424, 21.367], [0.082, 8.802, 19.22], [5.52, 10.12, 18.763], [0.265, 1.984, 22.892], [9.012, 6.089, 22.471], [5.516, 2.31, 21.082], [7.38, 3.554, 19.206], [4.456, 6.392, 14.438], [5.514, 6.088, 22.471], [9.013, 2.312, 21.079], [0.262, 4.793, 22.839], [8.84, 5.302, 14.587], [2.162, 4.798, 18.651], [3.721, 3.666, 19.316], [2.013, 7.558, 21.078], [7.24, 0.817, 18.282], [7.263, 8.677, 21.368], [9.593, 2.93, 13.196], [9.899, 0.234, 14.429], [1.69, 6.721, 18.099], [9.319, 9.478, 16.991], [4.105, 5.971, 18.218], [3.098, 7.125, 15.657], [5.452, 8.624, 11.433], [9.67, 2.696, 14.934], [5.355, 2.791, 14.374], [9.183, 7.883, 13.028], [2.104, 10.513, 14.108], [5.207, 8.293, 14.478], [8.745, 9.27, 14.908]]}, "notes_on_the_results": {"known_limit": "Where our DFT code holds a lanthanide's 4f shell in the core, it uses pslibrary's PAW files with an added f projector. That projector was set by agreement with VASP, so a repeat in VASP isn't wholly independent. "}, "run_times": ["melt and quench of 2 cells with the learned potential PET-MAD, 64 runs (157 atoms): 1,991 to 5,179 s each on 4 vCPUs (AMD EPYC, Intel Xeon).", "r²SCAN relaxation in our DFT code, 126 runs (157 atoms): 367 to 2,082 s each on 16 vCPUs (AMD EPYC, Intel Xeon).", "HSE06 single point in our DFT code, 4 runs (157 atoms): 545 to 947 s each on 16 vCPUs (AMD EPYC)."]}